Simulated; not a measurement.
{"series": "The resistivity of P between the sites in conductors for wiring", "what_changes": "the conductor, and the site in a compound", "about": "These values are gathered from the members' own records, and the series may have further members that aren't given here. A pair of members is compared in the methods that have both. The methods disagree on it if two put it in opposite orders, each by more than any stated margin, and it's otherwise too close to tell if one is within that margin. Signs are counted likewise. A percentage is null where the mean size is within the margin. Agreement between methods doesn't show that they're right.", "quantities": [{"quantity": "the added resistivity in the dilute limit, in µΩ·cm per at.%, as a mean over directions", "methods_and_checks": ["The cold residual resistivity of a lone relaxed defect, by plane-wave PAW DFT, with no spin–orbit coupling. This method passed its lab check on elemental metals. The main method differed from the measured residual resistivities of 67 solutes and vacancies, in 12 elemental metals, by 30% on average, where our limit for passing is 35%. The 6 vacancies were off by a factor of 1.6 on average (5 too high), and the 12 solutes in cobalt by a factor of 1.6 on average (11 too low). The worst was a magnetic solute, too low by a factor of 4.9 in r²SCAN, but within a quarter in three other functionals. The main method differed from 6 less certain values, among them Ru's only two, by a factor of 2.3 on average. We found no measurement for Rh, Ir or a compound."], "members": [{"member": "Cu: P between the sites", "note": "A host atom has moved 0.84 Å from its site, so the name says only how the defect began, and the method is less reliable for it. Its r²SCAN energy of formation is about 0.5 eV lower than in the small cell, and so may not have converged.", "r²SCAN": 9.39, "PBEsol": 9.13, "RPBE": 9.36, "LAK": 9.81}, {"member": "Al3Sc: P begun between the sites, with a host atom displaced", "note": "A host atom has moved 1.33 Å from its site, so the name says only how the defect began, and the method is less reliable for it. Its r²SCAN energy of formation is about 0.3 eV lower than in the small cell, and so may not have converged.", "r²SCAN": 16.5, "PBEsol": 16.2, "RPBE": 17.1, "LAK": 17.1}, {"member": "CoSi2: P begun between the sites, with a host atom displaced", "note": "A host atom has moved 1.92 Å from its site, so the name says only how the defect began, and the method is less reliable for it. In r²SCAN it lies 0.4 eV above two separate defects, P on the Co site and an extra Co atom, so it's probably only metastable against parting into those.", "r²SCAN": 13.8, "PBEsol": 13.7, "RPBE": 13.9, "LAK": 14.0}, {"member": "CuAl2: P between the sites", "r²SCAN": 10.3, "PBEsol": 9.23, "RPBE": 9.03, "LAK": 10.6}, {"member": "Ir: P between the sites", "note": "Spin–orbit coupling, which these values lack, raises the small cell's by 20%.", "r²SCAN": 4.68, "PBEsol": 4.62, "RPBE": 4.7, "LAK": 4.94}, {"member": "Mo: P between the sites", "note": "Its r²SCAN energy of formation is about 0.3 eV lower than in the small cell, and so may not have converged.", "r²SCAN": 11.1, "PBEsol": 10.3, "RPBE": 10.9, "LAK": 12.4}, {"member": "NiAl: P between the sites", "note": "Its r²SCAN energy of formation is about 0.3 eV lower than in the small cell, and so may not have converged. Even the large cell's outer half moves by 0.04 Å (rms), where under 0.01 is usual, so the defect's resistivity and energy may depend on the cell.", "r²SCAN": 13.6, "PBEsol": 13.3, "RPBE": 13.4, "LAK": 14.1}, {"member": "NiSi: P as an extra atom that has pushed Si off its site", "note": "A host atom has moved 2.00 Å from its site, so the method is less reliable for it. Another form lies within 0.04 eV, and may be the real one.", "r²SCAN": 32.4, "PBEsol": 31.8, "RPBE": 32.6, "LAK": 33.4}, {"member": "Rh: P between the sites", "r²SCAN": 3.58, "PBEsol": 3.67, "RPBE": 3.7, "LAK": 3.53}, {"member": "Ru: P between the sites", "r²SCAN": 7.21, "PBEsol": 7.14, "RPBE": 7.31, "LAK": 7.56}, {"member": "RuAl: P between the sites", "note": "A host atom has moved 0.67 Å from its site, so the name says only how the defect began, and the method is less reliable for it. Its r²SCAN energy of formation is about 0.3 eV lower than in the small cell, and so may not have converged.", "r²SCAN": 4.07, "PBEsol": 4.0, "RPBE": 4.12, "LAK": 4.26}, {"member": "Ta: P between the sites", "r²SCAN": 8.8, "PBEsol": 8.1, "RPBE": 8.62, "LAK": 9.89}, {"member": "TiSi2: P as an extra atom that has pushed Si off its site", "note": "A host atom has moved 3.25 Å from its site, so the method is less reliable for it. The structure shown has only one of the two Si atoms that are off the sites. The other lies 4.89 Å from the guest, at -4.53 -1.04 1.49. In r²SCAN the pair of the guest and the pushed atom is hardly bound, if at all, as its energy is +0.02 eV against two separate defects, P on the Si site and an extra Si atom.", "r²SCAN": 11.5, "PBEsol": 11.0, "RPBE": 11.4, "LAK": 11.6}, {"member": "Al: P between the sites", "note": "A host atom has moved 0.87 Å from its site, so the name says only how the defect began, and the method is less reliable for it. Its r²SCAN energy of formation is about 0.5 eV lower than in the small cell, and so may not have converged.", "r²SCAN": 4.34, "PBEsol": 3.88, "RPBE": 3.9, "LAK": 4.55}, {"member": "Co2Si: P as an extra atom that has pushed Si off its site"}, {"member": "Co: P between the sites"}, {"member": "Mo3Si: P between the sites", "note": "A host atom has moved 0.91 Å from its site, so the name says only how the defect began, and the method is less reliable for it.", "r²SCAN": 22.2, "PBEsol": 21.6, "RPBE": 22.2, "LAK": 22.9}, {"member": "Nb: P between the sites", "r²SCAN": 8.76, "PBEsol": 8.18, "RPBE": 8.59, "LAK": 9.73}, {"member": "NbSi2: P between the sites", "r²SCAN": 62.7, "PBEsol": 64.7, "RPBE": 63.1, "LAK": 62.4}, {"member": "Ni2Si: P as an extra atom that has pushed Si off its site", "note": "The small cell's value is 19% higher, so the large one's may not have converged. A host atom has moved 3.07 Å from its site, so the method is less reliable for it. Even the large cell's outer half moves by 0.04 Å (rms), where under 0.01 is usual, so the defect's resistivity and energy may depend on the cell.", "r²SCAN": 32.7, "PBEsol": 32.7, "RPBE": 33.3, "LAK": 34.0}, {"member": "NiSi2: P between the sites", "note": "By our own energies silicon separates from this compound before it reaches its exact composition. Even beside silicon, Ni would occupy more than 2% of the Si sites at 400 °C in r²SCAN and RPBE, though not in PBEsol, so the real crystal may never be dilute in its defects. Its r²SCAN energy of formation is about 0.3 eV lower than in the small cell, and so may not have converged.", "r²SCAN": 19.8, "PBEsol": 18.3, "RPBE": 18.1, "LAK": 20.8}, {"member": "TaSi2: P between the sites", "r²SCAN": 60.2, "PBEsol": 60.8, "RPBE": 60.0, "LAK": 58.4}, {"member": "TiSi2 (C49): P as an extra atom that has pushed Si off its site", "note": "The small cell's value is 24% higher, so the large one's may not have converged. A host atom has moved 3.12 Å from its site, so the method is less reliable for it. In r²SCAN the pair of the guest and the pushed atom is hardly bound, if at all, as its energy is +0.01 eV against two separate defects, P on the Si site 4c (number 1) and an extra Si atom. In r²SCAN, PBEsol, RPBE and LAK the program warns that the defect's disturbance fills the supercell.", "r²SCAN": 43.8, "PBEsol": 40.0, "RPBE": 44.1, "LAK": 45.5}, {"member": "W: P between the sites", "note": "Its r²SCAN energy of formation is about 0.4 eV lower than in the small cell, and so may not have converged. Spin–orbit coupling, which these values lack, raises the small cell's by 20%.", "r²SCAN": 16.4, "PBEsol": 14.6, "RPBE": 17.0, "LAK": 19.0}, {"member": "ZrSi2: P begun between the sites, with a host atom displaced", "note": "A host atom has moved 1.99 Å from its site, so the name says only how the defect began, and the method is less reliable for it.", "r²SCAN": 63.0, "PBEsol": 55.8, "RPBE": 65.8, "LAK": 69.4}, {"member": "Ag: P between the sites", "r²SCAN": 10.4, "PBEsol": 10.1, "RPBE": 10.4, "LAK": 10.6}, {"member": "Au: P between the sites", "note": "Its r²SCAN energy of formation is about 0.3 eV lower than in the small cell, and so may not have converged.", "r²SCAN": 9.43, "PBEsol": 9.11, "RPBE": 9.44, "LAK": 9.92}, {"member": "Ni: P between the sites"}, {"member": "Pd: P between the sites"}, {"member": "Pt: P between the sites"}, {"member": "V: P between the sites"}]}]}